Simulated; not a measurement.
{"series": "Responses to fields and strains: Hf0.75Zr0.25O2 with 2n Ga on cation sites and n anion vacancies, in a cell of 32 formula units, stress-free", "what_changes": "the number n", "about": "These values are gathered from the members' own records, and the series may have further members that aren't given here. A pair of members is compared in the methods that have both. The methods disagree on it if two put it in opposite orders, each by more than any stated margin, and it's otherwise too close to tell if one is within that margin. Signs are counted likewise. A percentage is null where the mean size is within the margin. Agreement between methods doesn't show that they're right.", "quantities": [{"quantity": "the polar phase's mean static permittivity", "methods_and_checks": ["DFT, for one domain at 0 K, from structures that the learned potential PET-MAD proposed. Each functional has its own relaxations. Against measurements, the static permittivity of stress-free cells in r²SCAN+rVV10 had errors of −31 to +145% (8 values) in HfO2 and its alloys and −11 to +27% (6 values) in ZrO2 and its alloys."], "members": [{"member": "n = 0 (Hf24Zr8O64)", "r²SCAN+rVV10": 21.9, "r²SCAN": 22.6, "PBEsol": 23.2, "LDA": 21.9, "HSE06": 21.7}, {"member": "n = 1 (Hf23Zr7Ga2O63)", "r²SCAN+rVV10": 23.1, "r²SCAN": 23.8, "PBEsol": 24.4, "LDA": 23.2, "HSE06": 23.0}, {"member": "n = 2 (Hf21Zr7Ga4O62)", "note": "In r²SCAN and HSE06 the polar cell lies 25 to 26% of the way from the pure phase to the tetragonal phase, so its piezoelectric constants can be far from an undistorted one's.", "r²SCAN+rVV10": 22.9, "r²SCAN": 23.5, "PBEsol": 24.3, "LDA": 23.8, "HSE06": 23.1}], "agreement": {"margin": 0.2, "all methods": {"on_each_member's_sign": {"agree": 3, "disagree": 0}, "on_each_pair's_order": {"agree": 2, "disagree": 1}}, "r²SCAN against r²SCAN+rVV10": {"on_each_member's_sign": {"agree": 3, "disagree": 0}, "on_each_pair's_order": {"agree": 2, "disagree": 0, "too_close_to_tell": 1}, "mean_difference": 0.667, "mean_absolute_difference_as_percent_of_the_mean_size": 2.9, "mean_absolute_difference_in_changes_between_members_as_percent_of_their_mean_size": 8.3}, "PBEsol against r²SCAN+rVV10": {"on_each_member's_sign": {"agree": 3, "disagree": 0}, "on_each_pair's_order": {"agree": 2, "disagree": 0, "too_close_to_tell": 1}, "mean_difference": 1.33, "mean_absolute_difference_as_percent_of_the_mean_size": 5.9, "mean_absolute_difference_in_changes_between_members_as_percent_of_their_mean_size": 8.3}, "LDA against r²SCAN+rVV10": {"on_each_member's_sign": {"agree": 3, "disagree": 0}, "on_each_pair's_order": {"agree": 2, "disagree": 0, "too_close_to_tell": 1}, "mean_difference": 0.333, "mean_absolute_difference_as_percent_of_the_mean_size": 1.5, "mean_absolute_difference_in_changes_between_members_as_percent_of_their_mean_size": 75.0}, "HSE06 against r²SCAN+rVV10": {"on_each_member's_sign": {"agree": 3, "disagree": 0}, "on_each_pair's_order": {"agree": 2, "disagree": 0, "too_close_to_tell": 1}, "mean_difference": -0.0333, "mean_absolute_difference_as_percent_of_the_mean_size": 0.7, "mean_absolute_difference_in_changes_between_members_as_percent_of_their_mean_size": 33.3}}}, {"quantity": "the polar phase's e33, in C/m²", "methods_and_checks": ["DFT, for one domain at 0 K, from structures that the learned potential PET-MAD proposed. Each functional has its own relaxations. Signs are for an axis along the polarisation, as counted from the fluorite structure. This quantity wasn't checked against measurements in HfO2 or ZrO2."], "members": [{"member": "n = 0 (Hf24Zr8O64)", "r²SCAN+rVV10": -1.46, "PBEsol": -1.39, "LDA": -1.54}, {"member": "n = 1 (Hf23Zr7Ga2O63)", "r²SCAN+rVV10": -1.31, "r²SCAN": -1.23, "PBEsol": -1.24, "LDA": -1.3, "HSE06": -1.21}, {"member": "n = 2 (Hf21Zr7Ga4O62)", "note": "In r²SCAN and HSE06 the polar cell lies 25 to 26% of the way from the pure phase to the tetragonal phase, so its piezoelectric constants can be far from an undistorted one's.", "r²SCAN": -1.3, "PBEsol": -1.31, "LDA": -1.43, "HSE06": -1.34}]}, {"quantity": "the polar phase's d33 with its plane clamped, in pm/V", "methods_and_checks": ["DFT, for one domain at 0 K, from structures that the learned potential PET-MAD proposed. Each functional has its own relaxations. Signs are for an axis along the polarisation, as counted from the fluorite structure. This quantity wasn't checked against measurements in HfO2 or ZrO2."], "members": [{"member": "n = 0 (Hf24Zr8O64)", "r²SCAN+rVV10": -3.64, "r²SCAN": -3.28, "PBEsol": -3.61, "LDA": -3.89, "HSE06": -3.21}, {"member": "n = 1 (Hf23Zr7Ga2O63)", "r²SCAN+rVV10": -3.34, "r²SCAN": -3.15, "PBEsol": -3.3, "LDA": -3.29, "HSE06": -3.07}, {"member": "n = 2 (Hf21Zr7Ga4O62)", "note": "In r²SCAN and HSE06 the polar cell lies 25 to 26% of the way from the pure phase to the tetragonal phase, so its piezoelectric constants can be far from an undistorted one's.", "r²SCAN": -3.52, "PBEsol": -3.62, "LDA": -3.75, "HSE06": -3.63}]}, {"quantity": "the tetragonal phase's mean static permittivity", "methods_and_checks": ["DFT, for one domain at 0 K, from structures that the learned potential PET-MAD proposed. Each functional has its own relaxations. Against measurements, the static permittivity of stress-free cells in r²SCAN+rVV10 had errors of −31 to +145% (8 values) in HfO2 and its alloys and −11 to +27% (6 values) in ZrO2 and its alloys."], "members": [{"member": "n = 0 (Hf24Zr8O64)", "r²SCAN+rVV10": 68.9, "r²SCAN": 96.3, "PBEsol": 72.9, "LDA": 50.6, "HSE06": 71.1}, {"member": "n = 1 (Hf23Zr7Ga2O63)", "note": "In every method the tetragonal cell has distorted with the cell's own period, and only 34 to 69% of the Hf and Zr that could have eight bonds keep them. That can halve its permittivity. In r²SCAN+rVV10 the tetragonal cell would deform if it were wholly free, so its permittivity is only that of a held cell. The other methods weren't tested for that. The tetragonal phase's atoms moved further after its cell was relaxed, which leaves a stress of 1.2 GPa in r²SCAN and 1.3 GPa in PBEsol.", "PBEsol": 31.2, "LDA": 31.1, "HSE06": 28.2}, {"member": "n = 2 (Hf21Zr7Ga4O62)", "note": "In every method the tetragonal cell has distorted with the cell's own period, and only 38 to 52% of the Hf and Zr that could have eight bonds keep them. That can halve its permittivity.", "r²SCAN+rVV10": 26.9, "r²SCAN": 26.4, "PBEsol": 29.4, "LDA": 26.4, "HSE06": 25.4}]}, {"quantity": "the monoclinic phase's mean static permittivity", "methods_and_checks": ["DFT, for one domain at 0 K, from structures that the learned potential PET-MAD proposed. Each functional has its own relaxations. Against measurements, the static permittivity of stress-free cells in r²SCAN+rVV10 had errors of −31 to +145% (8 values) in HfO2 and its alloys and −11 to +27% (6 values) in ZrO2 and its alloys."], "members": [{"member": "n = 0 (Hf24Zr8O64)", "r²SCAN+rVV10": 17.9, "r²SCAN": 18.2, "PBEsol": 18.8, "LDA": 18.0, "HSE06": 17.5}, {"member": "n = 1 (Hf23Zr7Ga2O63)", "r²SCAN+rVV10": 17.8, "r²SCAN": 18.0, "PBEsol": 18.7, "LDA": 17.9, "HSE06": 17.4}, {"member": "n = 2 (Hf21Zr7Ga4O62)", "r²SCAN+rVV10": 17.8, "r²SCAN": 18.3, "PBEsol": 18.6, "LDA": 17.8, "HSE06": 17.8}], "agreement": {"margin": 0.2, "all methods": {"on_each_member's_sign": {"agree": 3, "disagree": 0}, "on_each_pair's_order": {"agree": 0, "disagree": 0, "too_close_to_tell": 3}}, "r²SCAN against r²SCAN+rVV10": {"on_each_member's_sign": {"agree": 3, "disagree": 0}, "on_each_pair's_order": {"agree": 0, "disagree": 0, "too_close_to_tell": 3}, "mean_difference": 0.333, "mean_absolute_difference_as_percent_of_the_mean_size": 1.9, "mean_absolute_difference_in_changes_between_members_as_percent_of_their_mean_size": null}, "PBEsol against r²SCAN+rVV10": {"on_each_member's_sign": {"agree": 3, "disagree": 0}, "on_each_pair's_order": {"agree": 0, "disagree": 0, "too_close_to_tell": 3}, "mean_difference": 0.867, "mean_absolute_difference_as_percent_of_the_mean_size": 4.9, "mean_absolute_difference_in_changes_between_members_as_percent_of_their_mean_size": null}, "LDA against r²SCAN+rVV10": {"on_each_member's_sign": {"agree": 3, "disagree": 0}, "on_each_pair's_order": {"agree": 0, "disagree": 0, "too_close_to_tell": 3}, "mean_difference": 0.0667, "mean_absolute_difference_as_percent_of_the_mean_size": 0.4, "mean_absolute_difference_in_changes_between_members_as_percent_of_their_mean_size": null}, "HSE06 against r²SCAN+rVV10": {"on_each_member's_sign": {"agree": 3, "disagree": 0}, "on_each_pair's_order": {"agree": 0, "disagree": 0, "too_close_to_tell": 3}, "mean_difference": -0.267, "mean_absolute_difference_as_percent_of_the_mean_size": 1.5, "mean_absolute_difference_in_changes_between_members_as_percent_of_their_mean_size": null}}}]}